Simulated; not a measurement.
{"formula": "La6Ir2PtN", "space_group": "P2_1/c", "property": "electric field gradients and quadrupole couplings", "method": {"name": "r²SCAN", "program": "dft", "known_error": "These runs use's own PAW data, which differ from the ground state's."}, "notes": ["The gradients are for atoms at rest. Vzz is the tensor's principal value of largest size. A coupling is the size of eQVzz/h, for the isotope's tabulated quadrupole moment Q (Stone, IAEA, INDC(NDS)-0833, 2021). A site's number counts its element's sites in the structure's order.", "Spin–orbit coupling is left out, which can move the gradients at and beside Ir and Pt. In our tests it moved some heavy elements' by next to nothing, and Bi's in Bi₂Se₃ by over half.", "At La1, La2, La3 and N, a coarser mesh of k-points may change the gradient by up to a quarter, or by 0.04 × 10²¹ V/m² where it is small."], "structure": {"cell": {"a": 6.931, "b": 7.427, "c": 12.335, "beta": 122.12}, "sites": [["La", "4e", 0.1256, 0.0627, 0.2665], ["La", "4e", 0.2773, 0.6638, 0.0787], ["La", "4e", 0.4071, 0.1892, 0.0659], ["Ir", "4e", 0.3025, 0.0986, 0.7638], ["Pt", "2a", 0, 0, 0], ["N", "2d", 0.5, 0, 0.5]], "relaxed_in": "r²SCAN", "starting_structure": "a calculated one from the Alexandria database"}, "values": {"sites": {"La1": {"Vzz_1e21_V_per_m2": -15.7, "asymmetry": 0.55, "isotope": "139La", "quadrupole_coupling_size_MHz": 78.1, "highest_NQR_line_MHz": 16.2}, "La2": {"Vzz_1e21_V_per_m2": -16.7, "asymmetry": 0.2, "isotope": "139La", "quadrupole_coupling_size_MHz": 83.3, "highest_NQR_line_MHz": 17.8}, "La3": {"Vzz_1e21_V_per_m2": -14.5, "asymmetry": 0.7, "isotope": "139La", "quadrupole_coupling_size_MHz": 72.1, "highest_NQR_line_MHz": 14.6}, "Ir": {"Vzz_1e21_V_per_m2": 24.7, "asymmetry": 0.31, "Vzz_axis": "towards a neighbouring La", "isotope": "191Ir", "quadrupole_coupling_size_MHz": 487, "highest_NQR_line_MHz": 248}, "Pt": {"Vzz_1e21_V_per_m2": null}, "N": {"Vzz_1e21_V_per_m2": -1.35, "asymmetry": 0.75, "isotope": "14N", "quadrupole_coupling_size_MHz": 0.668, "highest_NQR_line_MHz": 0.627}}}, "ground_state": {"method": "r²SCAN", "program": "dft", "energy_above_hull_meV_per_atom": 66, "magnetic_order": "none"}, "notes_on_the_results": {"notes": ["In 10²¹ V/m², Vzz comes out as +13.3 (asymmetry 0.68) at Pt. That isn't given as a value, since it's what is left of large parts that cancel, on which our codes have disagreed.", "By Löwdin's projections in the DFT code, Ir's d orbitals hold 8.10 electrons, and dxy + dx²−y² − (dxz + dyz)/2 − dz² is +0.06, with z along the axis of Vzz. These counts move charge from anions to cations, so they compare only between sites with like neighbours, and to about 0.03 electron. A positive imbalance makes Vzz more positive, but uneven p orbitals, which aren't counted, often outweigh it.", "The gradient at Ir is less sure than the known error says."]}, "run_times": {"this_property": ["r²SCAN single point with electric field gradients (20 atoms, 360 k-points): 53 s on 16 vCPUs (Intel Xeon).", "r²SCAN single point with electric field gradients on a coarser k-mesh as a check (20 atoms, 168 k-points): 3.5 min on 4 vCPUs (Intel Xeon).", "r²SCAN single point (20 atoms, 168 k-points): 90 s on 16 vCPUs (Intel Xeon).", "Together these used 52 vCPU-minutes."]}}